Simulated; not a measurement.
{"title": "In(CH₃)₃(g) → In(CH₃)₂* + CH₃*, at two top atoms that face each other across a trough (bare Al and bare N) on AlN(10-10)", "sort": "dissociative adsorption", "process": "epitaxy on AlN from the vapour, or its doping, pretreatment or contamination", "equation": "In(CH₃)₃(g) → In(CH₃)₂* + CH₃*", "surface": "AlN(10-10): the unreconstructed m-plane. It is clean. The site is two top atoms that face each other across a trough (Al and N), which are bare. In the equation, * marks a group on the surface.", "molecules": ["trimethylindium"], "series": [{"series": "dissociative adsorption, as the crystal changes (reaction: In(CH₃)₃(g) → In(CH₃)₂* + CH₃*; face: (10-10); cover of the other sites: none; site: two top atoms that face each other across a trough)", "what_changes": "the crystal", "here": "AlN, at two top atoms that face each other across a trough (bare Al and bare N)"}, {"series": "dissociative adsorption, as the site changes (reaction: In(CH₃)₃(g) → In(CH₃)₂* + CH₃*; crystal: AlN; face: (10-10); cover of the other sites: none)", "what_changes": "the site", "here": "at two top atoms that face each other across a trough (bare Al and bare N)"}, {"series": "dissociative adsorption, as the reaction changes (crystal: AlN; face: (10-10); cover of the other sites: none; at two top atoms that face each other across a trough (bare Al and bare N))", "what_changes": "the reaction", "here": "In(CH₃)₃(g) → In(CH₃)₂* + CH₃*"}], "method": {"slab": "The slab has 6 atomic layers, and was built at the bulk's r²SCAN+rVV10 lattice constants. Its lowest two layers are held, as is the underside's ending of H. The top's reconstruction and cover were chosen, and weren't tested against others. For this record DFT relaxed all but the 48 held atoms of the slab's 112 (Al₄₈N₄₈H₁₆), in a periodic cell of 12.42 by 9.95 Å at 90° (1.23 nm²) that is 25 Å high.", "dft": "Plane-wave PAW DFT in our DFT code, with a cutoff of 510 eV (around which the plane waves fade out), a 2×2 mesh of k-points shifted from Γ by 0.5 and 0.5 of a step, Gaussian smearing of 0.02 eV and a dipole correction. Each gas is one molecule in a box, at the same cutoff. Structures were converged on r²SCAN+rVV10's own forces, to 0.03 eV/Å unless a doubt says otherwise, by our optimiser, in which a learned potential only chooses the next point. Each energy is then a single point with a search for lower electronic states, magnetic ones included. The values in HSE06-D3(BJ), rev-vdW-DF2, RPBE and ωB97M-V are such single points on r²SCAN+rVV10's structures, and not those methods' own minima or saddles. RPBE has no dispersion term, so can put a state that dispersion binds, as it does a large adsorbed molecule, far too high.", "search": "Paths were searched with the potential PET-MAD (PET-MAD-S 1.6, learned from r²SCAN without spin), with D3(BJ) added. From 2 choices of reacting atoms it relaxed 103 poses with the bonds half made, tried to climb from 20 of them to saddles, and drove the bonds from 10 other starts, and found 6 paths, repeats included. The choices were of these sorts: In(CH₃)₂ goes to the Al atom and CH₃ to the N atom; In(CH₃)₂ goes to the N atom and CH₃ to the Al atom. One of the lowest paths was then tried in DFT. A lower path, or another reaction altogether, may exist. Any barrier between the gas and the path's start wasn't searched for in DFT."}, "known_errors": ["This sort of step missed our check against measurements. Against 3 measured activation energies of hydrides' and HCl's sticking on Si(001) and Ge(001), with zero-point terms added and the lowest of our mechanisms for each, r²SCAN+rVV10 was off by 0.33 eV on average (98% of their mean size), and too low in each. On the same structures the error was 0.26 eV (77%) in HSE06-D3(BJ), 0.21 eV (62%) in rev-vdW-DF2, 0.19 eV (57%) in RPBE. An apparent activation energy of sticking is only a rough measure of the saddle's energy from the gas.", "In 94 random steps of this kind, a second search with two to four times the tries found a path more than 0.1 eV lower, or one with no barrier, in 6, where barriers averaged 1.0 eV. Six slower ones hadn't ended, and neither search can find a mechanism that wasn't among its routes.", "On our structures, mostly of non-metals, VASP's single points repeated 133 of r²SCAN+rVV10's barriers to 0.008 eV on average (1% of their mean size), and 159 reaction energies to 0.012 eV (1%). A finer k-mesh moved such values by under 0.01 eV on average (under 1%), and by 0.17 eV at most.", "Energies are electronic ones, extrapolated to no smearing, with no zero-point, thermal or entropy terms and no spin–orbit coupling. They hold for this slab and coverage, and the slab's size wasn't varied for this case."], "reacting_bonds": {"site_and_mechanism": "In(CH₃)₂ goes to the N atom and CH₃ to the Al atom", "bonds_to_form": ["In113–N14", "C114–Al2"], "bonds_to_break": ["In113–C114"]}, "outcome": "No barrier was found along this path. DFT followed it downhill to the reacted state. It starts 0.61 eV below the reactants apart, with the gas's nearest atom 3.3 Å from one of the surface's. The gas can also stay whole, as the adsorbed complex, and the barrier from that is unknown.", "values": [{"quantity": "barrier from the path's start to its end", "definition": "No saddle was found, in r²SCAN+rVV10. The other methods didn't test that.", "eV": {"r²SCAN+rVV10": 0.0}}, {"quantity": "adsorption energy", "definition": "The energy of the adsorbed complex less that of the reactants apart. It's negative where the gas binds, before it reacts. Only places near the reacting sites were searched.", "eV": {"r²SCAN+rVV10": -2.35, "HSE06-D3(BJ)": -2.53, "rev-vdW-DF2": -1.98, "RPBE": -0.79, "ωB97M-V": -2.37}, "agreement": "The slab's 4 methods with dispersion agree on the sign, and span 0.55 eV, or 23% of r²SCAN+rVV10's value. RPBE, without dispersion, has the same sign as r²SCAN+rVV10."}, {"quantity": "reaction energy", "definition": "The energy of the path's end less that of the reactants apart. It's negative where the step releases energy. The product is the minimum in which this path ends, and may not be the lowest.", "eV": {"r²SCAN+rVV10": -2.55, "HSE06-D3(BJ)": -2.73, "rev-vdW-DF2": -2.2, "RPBE": -1.01, "ωB97M-V": -2.6}, "agreement": "The slab's 4 methods with dispersion agree on the sign, and span 0.53 eV, or 21% of r²SCAN+rVV10's value. RPBE, without dispersion, has the same sign as r²SCAN+rVV10."}], "states": {"about": "All of these are r²SCAN+rVV10's, unless a key names another method. An atom's number is its place in the cell, and a bonded neighbour is any atom within about 1.3 times the sum of the covalent radii, which at a saddle can be a mere contact. Energies count from the surface before the step, with any arriving gas far away. Stiff vibrations are the harmonic ones above 1300 cm⁻¹, of the atoms around the reacting bonds alone. A slab's gap and edges are those of the whole thin slab at its k-points, surface states and underside included, so they aren't the material's own. Those points omit Γ, so they can overstate even the slab's gap, and serve only to compare states. Where a molecule has no bound empty level, its LUMO is a state of its box. The dipole is the whole cell's, and is positive where its positive end is on top.", "in_order": [{"state": "the surface before the step", "is": "a minimum", "bonded_neighbours_Å": {"Al2": "N6 1.76, N22 1.84, N23 1.84", "N14": "Al10 1.76, Al19 1.83, Al18 1.83"}, "bader_charges_e": {"Al2": 2.43, "N14": -2.42}, "gap_eV": {"r²SCAN+rVV10": 3.45, "HSE06-D3(BJ)": 4.18}, "band_edges_from_the_vacuum_eV": {"r²SCAN+rVV10": {"highest_filled": -5.82, "lowest_empty": -2.37}, "HSE06-D3(BJ)": {"highest_filled": -6.3, "lowest_empty": -2.12}}, "dipole_e_Å": 0.98}, {"state": "the arriving gas", "is": "a molecule of InC₃H₉", "lengths_Å": {"In113–C114": 2.17}, "stiff_vibrations_per_cm": [1450, 1454, 3031, 3106, 3128], "bonded_neighbours_Å": {"In113": "C122 2.17, C118 2.17, C114 2.17", "C114": "H116 1.09, H117 1.09, H115 1.09, In113 2.17"}, "bader_charges_e": {"In113": 1.23, "C114": -0.38}, "homo_lumo_gap_eV": {"r²SCAN+rVV10": 4.76, "HSE06-D3(BJ)": 5.4}}, {"state": "the adsorbed complex", "is": "a minimum off the path, the lowest that was found with the gas whole, which may lie at another site", "energy_eV": -2.35, "lengths_Å": {"In113–C114": 2.16, "C122–Al2": 2.11, "In113–N14": 2.24}, "stiff_vibrations_per_cm": [1454, 1458, 3029, 3109, 3127], "bonded_neighbours_Å": {"Al2": "N6 1.81, N23 1.91, N22 1.94, C122 2.11", "N14": "Al10 1.82, Al18 1.89, Al19 1.92, In113 2.24", "In113": "C114 2.16, C118 2.21, C122 2.46, N14 2.24", "C114": "H116 1.09, H115 1.09, H117 1.09, In113 2.16", "C122": "H123 1.10, H124 1.10, H125 1.10, Al2 2.11, In113 2.46"}, "bader_charges_e": {"Al2": 2.47, "N14": -2.3, "In113": 1.39, "C114": -0.38, "C122": -0.76, "sum over the atoms from the gas": -0.23}, "gap_eV": {"r²SCAN+rVV10": 2.87, "HSE06-D3(BJ)": 3.63}, "dipole_e_Å": 1.23, "other_bonds_since_the_reactants": "Al1–C118 and Al2–C122 formed"}, {"state": "the path's start", "is": "no minimum, but the point from which DFT's free relaxation began, as the potential's search placed it", "energy_eV": -0.61, "lengths_Å": {"In113–N14": 3.63, "C114–Al2": 4.03, "In113–C114": 2.19}}, {"state": "the path's end", "is": "a minimum", "energy_eV": -2.55, "lengths_Å": {"In113–N14": 2.38, "C114–Al2": 2.0, "In113–C114": 3.2}, "stiff_vibrations_per_cm": [1443, 1456, 2937, 3004, 3079], "bonded_neighbours_Å": {"Al2": "N6 1.82, N22 1.93, N23 1.99, C114 2.00", "N14": "Al10 1.81, Al19 1.88, Al18 1.92, In113 2.38", "In113": "C122 2.17, C118 2.18, N15 2.31, N14 2.38", "C114": "H115 1.09, H117 1.10, H116 1.10, Al2 2.00"}, "bader_charges_e": {"Al2": 2.47, "N14": -2.32, "In113": 1.38, "C114": -0.69, "sum over the atoms from the gas": -0.27}, "gap_eV": {"r²SCAN+rVV10": 2.78, "HSE06-D3(BJ)": 3.52}, "dipole_e_Å": 1.16, "other_bonds_since_the_reactants": "N15–In113 formed"}]}, "structures": {"about": "Positions in Å of the reacting groups and the atoms that hold them, with the vacuum along +z. The slab is periodic in its plane, so two bonded atoms may be printed a cell apart. The minima and saddles are r²SCAN+rVV10's.", "the path's start": "Al2 4.65 2.61 13.55; N6 4.66 4.36 13.74; Al10 4.66 -2.36 13.55; N14 4.66 -0.61 13.79; N15 7.76 -0.63 13.74; Al18 3.10 -0.04 12.98; Al19 6.21 -0.04 12.98; N22 3.11 1.86 12.90; N23 6.21 1.86 12.90; In113 4.73 0.71 17.17; C114 3.08 2.16 17.24; H115 2.89 2.29 18.31; H116 3.33 3.13 16.82; H117 2.16 1.79 16.79; C118 6.73 1.59 17.19; H119 7.05 1.61 18.23; H120 7.45 1.00 16.63; H121 6.72 2.62 16.83; C122 4.31 -1.30 17.83; H123 3.38 -1.66 17.39; H124 5.11 -2.00 17.61; H125 4.17 -1.27 18.91", "the path's end": "Al2 4.61 2.58 13.89; N6 4.66 4.40 13.70; Al10 4.67 -2.45 13.52; N14 4.75 -0.66 13.79; N15 7.70 -0.68 13.74; Al18 3.13 -0.01 13.01; Al19 6.20 -0.01 12.80; N22 3.12 1.86 12.88; N23 6.18 1.87 12.91; In113 6.31 -0.33 15.56; C114 4.17 2.04 15.76; H115 4.82 2.45 16.55; H116 3.20 2.54 15.93; H117 3.98 0.98 15.99; C118 7.36 1.52 16.06; H119 7.46 1.70 17.13; H120 8.39 1.40 15.68; H121 6.88 2.43 15.68; C122 5.93 -2.17 16.64; H123 4.93 -2.11 17.07; H124 5.97 -3.06 16.01; H125 6.64 -2.31 17.45"}, "run_times": ["relaxations with the learned potential PET-MAD and D3(BJ) (112 atoms): 51 s on 8 vCPUs (AMD EPYC).", "search for the step's paths with the learned potential PET-MAD and D3(BJ) (125 atoms): 3,188 s on 16 vCPUs (AMD EPYC).", "r²SCAN+rVV10 relaxation in our DFT code, with the learned potential PET-MAD choosing the steps, 4 runs (112 to 125 atoms): 81 to 479 s each on 16 vCPUs (AMD EPYC, Intel Xeon).", "r²SCAN+rVV10 single point in our DFT code, with a search for lower electronic states, 6 runs (112 to 125 atoms): 85 to 240 s each on 16 vCPUs (AMD EPYC, Intel Xeon).", "r²SCAN+rVV10 relaxation of a molecule in our DFT code, with the learned potential PET-MAD choosing the steps (13 atoms): 17 s on 8 vCPUs (AMD EPYC).", "r²SCAN+rVV10 single point of a molecule in our DFT code, with a search for lower electronic states (13 atoms): 26 s on 8 vCPUs (AMD EPYC).", "r²SCAN+rVV10 search for saddles and their ends in our DFT code, with the learned potential PET-MAD choosing the steps (125 atoms): 1,107 s on 16 vCPUs (Intel Xeon).", "rev-vdW-DF2 single point of a molecule in our DFT code, with a search for lower electronic states (13 atoms): 21 s on 8 vCPUs (AMD EPYC).", "RPBE single point of a molecule in our DFT code, with a search for lower electronic states (13 atoms): 12 s on 8 vCPUs (AMD EPYC).", "HSE06-D3(BJ) single point of a molecule in our DFT code, with a search for lower electronic states (13 atoms): 28 s on 8 vCPUs (AMD EPYC).", "ωB97M-V single point of a molecule in our DFT code, with a search for lower electronic states (13 atoms): 71 s on 8 vCPUs (AMD EPYC).", "rev-vdW-DF2 single point in our DFT code, with a search for lower electronic states (112 atoms): 79 s on 16 vCPUs (AMD EPYC).", "RPBE single point in our DFT code, with a search for lower electronic states (112 atoms): 56 s on 16 vCPUs (AMD EPYC).", "HSE06-D3(BJ) single point in our DFT code, with a search for lower electronic states (112 atoms): 18 s on one H200.", "ωB97M-V single point in our DFT code, with a search for lower electronic states (112 atoms): 44 s on one H200.", "rev-vdW-DF2 single points on 2 structures in our DFT code, with a search for lower electronic states (125 atoms): 119 s on 16 vCPUs (AMD EPYC).", "RPBE single points on 2 structures in our DFT code, with a search for lower electronic states (125 atoms): 97 s on 16 vCPUs (AMD EPYC).", "HSE06-D3(BJ) single points on 2 structures in our DFT code, with a search for lower electronic states (125 atoms): 42 s on one H100.", "ωB97M-V single points on 2 structures in our DFT code, with a search for lower electronic states (125 atoms): 96 s on one H100.", "r²SCAN+rVV10 force constants by finite differences in our DFT code, 3 runs (112 to 125 atoms): 904 to 1,101 s each on 16 vCPUs (AMD EPYC, Intel Xeon).", "r²SCAN+rVV10 force constants by finite differences in our DFT code (13 atoms): 245 s on 8 vCPUs (AMD EPYC)."]}